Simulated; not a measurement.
{"formula": "NaErSe2", "space_group": "R-3m", "property": "band gap", "method": {"name": "HSE06, without phonons or spin–orbit coupling", "program": "our DFT code", "known_error": "In our tests on six semiconductors with 4f electrons in the core, HSE06's gap was narrower than the measured one, mostly an edge of absorption, by 0.35 eV on average and by up to 0.6."}, "notes": ["Real 4f levels can lie within the gap, and absorb light below it.", "Coordinates of k are in the reciprocal axes of the conventional cell.", "The remaining notes are on the crystal's structure and ground state.", "Er is calculated as trivalent, with its 4f electrons held in the core, so their moment and levels are left out. Its PAW file is pslibrary's, regenerated with an added f projector that was set by agreement with VASP."], "values": {"band_gap_eV": 2.71, "gap_type": "indirect", "valence_top_at": "Γ", "conduction_bottom_at": "zone-boundary point k = (0, 0.5, 1)", "least_direct_gap_eV": 3.8, "least_direct_gap_at": "zone-boundary point k = (0, 0.5, 1)"}, "structure": {"cell": {"a": 4.087, "c": 20.746}, "sites": [["Na", "3a", 0, 0, 0], ["Er", "3b", 0, 0, 0.5], ["Se", "6c", 0, 0, 0.2429]], "relaxed_in": "r²SCAN", "starting_structure": "a calculated one from the Materials Project"}, "ground_state": {"method": "r²SCAN", "program": "our DFT code", "energy_above_hull_meV_per_atom": 0, "band_gap_eV": 2.3, "magnetic_order_without_4f_moments": "none"}, "run_times": {"this_property": ["Our DFT code, HSE06 single point with band energies (4 atoms, 108 k-points, bands at 2 k-points): 23 s on 16 vCPUs (AMD EPYC)."]}}